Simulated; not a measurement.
{"formula": "Y2Te5O13", "space_group": "P-1", "property": "band gap under pressure", "method": {"name": "r²SCAN+rVV10, from cells of slightly less and more volume with the shape and atoms relaxed, at 0 K", "program": "dft", "known_error": "In our tests of r²SCAN on nine mostly stiff crystals without moments, the gap's dE/d ln V was on average 1.0 eV from the measured one and its dE/dP 7 meV per GPa, though a soft crystal's error per GPa can be many times that."}, "notes": ["Its molecules, chains or layers are only weakly bound to one another, so the modulus, and any slope per GPa, is rough.", "The slopes leave out spin–orbit coupling, which can change them.", "The remaining notes are on the crystal's structure and ground state.", "The gap in r²SCAN+rVV10 is typically 20 to 30% too narrow, by our tests."], "caution": "Some of these results are doubtful; see the notes after them.", "structure": {"cell": {"a": 6.939, "b": 8.597, "c": 10.488, "alpha": 88.82, "beta": 86.72, "gamma": 74.97}, "sites": [["Y", "2i", 0.0028, 0.2632, 0.2627], ["Y", "2i", 0.4474, 0.4724, 0.3206], ["Te", "2i", 0.1233, 0.3472, 0.6072], ["Te", "2i", 0.1555, 0.8047, 0.1353], ["Te", "2i", 0.2743, 0.3941, 0.9818], ["Te", "2i", 0.2915, 0.8812, 0.4712], ["Te", "2i", 0.4333, 0.9041, 0.8035], ["O", "2i", 0.0464, 0.3495, 0.0628], ["O", "2i", 0.059, 0.0164, 0.1902], ["O", "2i", 0.0622, 0.2691, 0.7804], ["O", "2i", 0.0609, 0.8202, 0.5325], ["O", "2i", 0.1226, 0.4908, 0.3942], ["O", "2i", 0.2351, 0.4953, 0.6843], ["O", "2i", 0.3124, 0.7345, 0.7909], ["O", "2i", 0.3298, 0.7427, 0.2686], ["O", "2i", 0.3327, 0.222, 0.2778], ["O", "2i", 0.3351, 0.5136, 0.1148], ["O", "2i", 0.3417, 0.9836, 0.6249], ["O", "2i", 0.46, 0.1928, 0.0179], ["O", "2i", 0.4651, 0.674, 0.4966]], "relaxed_in": "r²SCAN+rVV10", "starting_structure": "a calculated one from the Materials Project"}, "values": {"gap_slope_with_pressure_meV_per_GPa": -28.8, "gap_slope_with_log_volume_eV": 1.3, "least_direct_gap_slope_with_log_volume_eV": -0.05, "hydrostatic_bulk_modulus_GPa": 45.3}, "ground_state": {"method": "r²SCAN+rVV10", "program": "dft", "energy_above_hull_meV_per_atom": 5, "band_gap_eV": 3.39, "band_gap_with_spin_orbit_eV": 3.35, "magnetic_order": "none"}, "notes_on_the_results": {"notes": ["With 2% less and more volume (steps of 0.02 in ln V), and the shape and atoms relaxed, the pressure changes by +0.98 and −0.83 GPa, which is a bulk modulus of 45.3 GPa. Each 1% of volume changes a by 0.21%, b by 0.33% and c by 0.45%, and the angles too.", "The r²SCAN+rVV10 gap changes by −28 meV when squeezed and by +25 meV when stretched, so dE/d ln V is 1.30 eV and dE/dP is −28.8 meV per GPa.", "The least direct gap changes by −3 meV when squeezed and by −5 meV when stretched, so its dE/d ln V is −0.05 eV and its dE/dP is 1.1 meV per GPa. The two sides differ, so that slope is rough.", "A slope of under 1 eV in the volume is within the method's error, so even its sign is unsure."]}, "run_times": {"this_property": ["r²SCAN+rVV10 relaxation in a fixed cell, 11 runs (40 atoms, 72 k-points): from 40 s (1 step) to 3.2 min (8 steps) on 16 vCPUs (AMD EPYC), summing to 21 min.", "r²SCAN+rVV10 single point with band energies, 3 runs (40 atoms, 18 k-points, bands at 52 k-points): 26 to 33 s each on 16 vCPUs (AMD EPYC), summing to 86 s.", "Together these used 6.0 vCPU-hours."]}}